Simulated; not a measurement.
{"formula": "KNbO3", "space_group": "R3m", "property": "refractive index and optical absorption", "method": {"name": "r²SCAN by independent particles, moved to HSE06's gap, without excitons, local fields, phonons or spin–orbit coupling", "program": "dft", "known_error": "In our tests on 54 crystals with direct gaps over 1.2 eV, it missed the refractive index measured below the gap by 3% on average, while Abbe numbers were about a quarter too high, and absorption near the edge was often only half the measured."}, "notes": ["The onsets share the error of HSE06's gap. In our tests on 25 oxides of early transition metals to which it gave 2 to 4 eV, HSE06 missed the measured gap, mostly an edge of absorption, by 0.4 eV on average, and was usually too wide.", "Coordinates of k are in the reciprocal axes of the conventional cell.", "The remaining notes are on the crystal's structure and ground state.", "The gap in r²SCAN is typically 20 to 30% too narrow, by our tests."], "structure": {"cell": {"a": 5.68, "c": 6.985}, "sites": [["K", "3a", 0, 0, 0], ["Nb", "3a", 0, 0, 0.4877], ["O", "9b", 0.1656, 0.8344, 0.3499]], "relaxed_in": "r²SCAN", "starting_structure": "a calculated one from the Materials Project"}, "values": {"refractive_index_at_long_wavelengths": 2.14, "electronic_permittivity": 4.59, "refractive_index_at_589_nm": 2.22, "refractive_index_at_589_nm_by_polarisation": {"across c": 2.25, "along c": 2.15}, "birefringence_at_long_wavelengths": 0.086, "birefringence_at_589_nm": 0.098, "abbe_number": 22, "onset_of_direct_absorption_at_1_per_μm_eV": 4.63, "onset_above_band_gap_eV": 0.95, "onset_of_direct_absorption_at_10_per_μm_eV": 4.7, "direct_absorption_at_589_nm_per_μm": 0, "efficiency_of_an_ideal_solar_cell_0.5_μm_thick_by_direct_absorption_percent": 0.0}, "measured": ["Measured on KNbO3 (Amm2): electronic permittivity 4.69.", "Measured on KNbO3 (Amm2): refractive index 2.3.", "Measured on KNbO3 (perovskite, Amm2): refractive index 2.33 (single crystal, at 514 nm, in the basal plane, 298 K).", "Measured on KNbO3 (Amm2): refractive index 2.17 (single crystal, along c, n3).", "Measured on KNbO3 (Amm2): refractive index 2.17 (single crystal, at 633 nm, along c).", "Measured on KNbO3 (Amm2): size of the birefringence 0.1478 (single crystal).", "Measured on KNbO3 (orthorhombic, Amm2): size of the birefringence 0.1323 (single crystal, at 1064 nm)."], "ground_state": {"method": "r²SCAN", "program": "dft", "energy_above_hull_meV_per_atom": 0, "magnetic_order": "none"}, "notes_on_the_results": {"notes": ["Every transition is moved up by 0.97 eV, which makes the least direct gap 4.63 eV, as in HSE06. The band gap in HSE06 is 3.68 eV, and without phonons nothing is absorbed between the two.", "The transition across r²SCAN's least direct gap, at a point near k = (0.06, 0.06, 0), is weak: its Kane energy 2|p|²/m is 0.78 eV, as a mean over polarisations (1.1 across c and 0.25 along c). The first transition at that point whose mean Kane energy is 1 eV or more lies 0.08 eV higher. But absorption is strong just above that gap, so the transition across the least direct gap doesn't describe the edge.", "Up to 12 eV, the mean ε₂, smoothed, has peaks of 9.0 at 6.6 eV and 4.6 at 9.6 eV."]}, "run_times": {"this_property": ["HSE06 single point with band energies (5 atoms, 128 k-points, bands at 1 k-point): 10 s on 16 vCPUs (AMD EPYC).", "r²SCAN single point with independent-particle optics, 2 runs (5 atoms, 256 k-points): 6 s (1 k-point for the optics, 15 empty bands) and 86 s (21 empty bands) on 4 vCPUs (AMD EPYC).", "Together these used 8.8 vCPU-minutes."]}}